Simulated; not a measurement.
{"formula": "BiCrO4F", "space_group": "C2/m", "property": "refractive index and optical absorption", "method": {"name": "r²SCAN by independent particles, moved to HSE06's gap, without excitons, local fields, phonons or spin–orbit coupling", "program": "dft", "known_error": "In our tests on 54 crystals with direct gaps over 1.2 eV, it missed the refractive index measured below the gap by 3% on average, while Abbe numbers were about a quarter too high, and absorption near the edge was often only half the measured."}, "notes": ["If p, d or f levels of Bi form a band edge, spin–orbit coupling mixes them, which can brighten a weak or forbidden transition, though not one that parity forbids.", "The chromate ion also absorbs light below this gap, by an excitation within the ion, so the gap is no edge of absorption. The onsets and the Abbe number are then too high, and the index too low.", "The onsets share the error of HSE06's gap. We have no test on chromates, and in our tests on 35 oxides of other early transition metals with wide gaps, HSE06 lay 1.0 eV above the measured edge of absorption on average.", "Coordinates of k are in the reciprocal axes of the conventional cell."], "caution": "Some of these results are doubtful; see the notes after them.", "structure": {"cell": {"a": 9.503, "b": 7.255, "c": 6.776, "beta": 106.58}, "sites": [["Bi", "4i", 0.2037, 0, 0.1262], ["Cr", "4i", 0.3495, 0, 0.7166], ["O", "4i", 0.2476, 0, 0.4778], ["O", "4i", 0.4801, 0, 0.2741], ["O", "8j", 0.1885, 0.3193, 0.1558], ["F", "4i", 0.0143, 0, 0.8213]], "relaxed_in": "r²SCAN", "starting_structure": "a calculated one from the Alexandria database"}, "values": {"refractive_index_at_long_wavelengths": 2.14, "electronic_permittivity": 4.59, "refractive_index_at_589_nm": 2.25, "refractive_index_at_589_nm_by_polarisation": {"along b": 2.23, "at 29° from a": 2.23, "at 12° from c": 2.3}, "birefringence_at_long_wavelengths": 0.055, "birefringence_at_589_nm": 0.067, "abbe_number": 13, "onset_of_direct_absorption_at_1_per_μm_eV": 3.6, "onset_above_band_gap_eV": 0.24, "onset_of_direct_absorption_at_10_per_μm_eV": 3.68, "direct_absorption_at_589_nm_per_μm": 0, "efficiency_of_an_ideal_solar_cell_0.5_μm_thick_by_direct_absorption_percent": 0.8}, "ground_state": {"method": "r²SCAN", "program": "dft", "energy_above_hull_meV_per_atom": 0, "magnetic_order": "none"}, "notes_on_the_results": {"notes": ["Every transition is moved up by 0.93 eV, which makes the least direct gap 3.60 eV, as in HSE06. The band gap in HSE06 is 3.37 eV, and without phonons nothing is absorbed between the two.", "The transition across r²SCAN's least direct gap, at a point near k = (0.53, 0, 0.2), is weak: its Kane energy 2|p|²/m is 0.44 eV, as a mean over polarisations. The first transition at that point whose mean Kane energy is 1 eV or more lies 1.50 eV higher. But absorption is strong just above that gap, so the transition across the least direct gap doesn't describe the edge.", "The polarisations' onsets lie close together: their spread, from where one reaches 1 per μm to where all do, is 0.04 eV.", "Up to 11 eV, the mean ε₂, smoothed, has peaks of 6.1 at 4.5 eV and 6.2 at 5.8 eV.", "Spin–orbit coupling, which is left out, narrows the least direct gap by 0.11 eV, and may move the onsets by as much.", "The remaining notes are on the crystal's structure and ground state.", "Without spin–orbit coupling, a wide gap in r²SCAN of an oxide of Bi is typically within about 10% of the measured edge of absorption."]}, "run_times": {"this_property": ["HSE06 single point with band energies (14 atoms, 48 k-points, bands at 6 k-points): 25 s on 16 vCPUs (AMD EPYC).", "r²SCAN single point with independent-particle optics, 2 runs (14 atoms, 84 k-points): 22 s (1 k-point for the optics, 34 empty bands) and 5.2 min (57 empty bands) on 4 vCPUs (AMD EPYC).", "Together these used 29 vCPU-minutes."]}}